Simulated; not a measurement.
{"formula": "Tb2Rh3Sn5", "space_group": "Cmc2_1", "property": "surface energy and work function", "of": {"face": "(0 1 0)", "termination": "Rh, with Sn at 0.32 Å and Sn at 0.45 Å beneath it as cut"}, "method": {"name": "r²SCAN on a slab", "program": "our DFT code", "known_error": "In our r²SCAN tests, work functions were 0.2 eV too low on average and up to 0.7 (37 faces of 16 crystals), and five elements' mean surface energies within 21% of measurement; compounds' are untested."}, "notes": ["The surface stress is rough: in our test on one face of a metal, it went from 0.8 to 1.9 N/m with the mesh and the thickness.", "The slab is bare and stoichiometric. A learned potential (PET-OMat) chose its cut and starting positions, from which r²SCAN relaxed it. A reconstruction may have been missed, and no other thickness was tried.", "The values leave out spin–orbit coupling.", "The remaining notes are on the crystal's structure and ground state.", "Tb is calculated as trivalent, with its 4f electrons held in the core, so their moment and levels are left out. Its PAW file is pslibrary's, regenerated with an added f projector that was set by agreement with VASP.", "The ground state's values with spin–orbit coupling are our DFT code's without it, plus the changes that VASP finds in r²SCAN, since our DFT code can't add it with our PAW files that hold 4f electrons in the core."], "values": {"surface_energy_J_per_m2": 0.96, "work_function_eV": 4.4, "tensile_surface_stress_averaged_over_directions_N_per_m": 1.4, "outer_atoms_move_out_from_slab_middle_A": {"Rh": -0.22}}, "structure": {"cell": {"a": 4.414, "b": 26.386, "c": 7.22}, "sites": [["Tb", "4a", 0, 0.0246, 0], ["Tb", "4a", 0, 0.3282, 0.0212], ["Rh", "4a", 0, 0.1064, 0.7457], ["Rh", "4a", 0, 0.2776, 0.529], ["Rh", "4a", 0, 0.4494, 0.7778], ["Sn", "4a", 0, 0.0962, 0.3754], ["Sn", "4a", 0, 0.2053, 0.8145], ["Sn", "4a", 0, 0.2101, 0.2417], ["Sn", "4a", 0, 0.3799, 0.4931], ["Sn", "4a", 0, 0.4525, 0.1615]], "relaxed_in": "r²SCAN", "starting_structure": "a calculated one from the Materials Project", "slab": {"atoms": 20, "thickness_A": 13.2, "surface_cell": {"a": 4.41, "b": 7.22, "gamma": 90.0}}}, "ground_state": {"method": "r²SCAN", "program": "our DFT code", "energy_above_hull_meV_per_atom": 0, "magnetic_order_without_4f_moments": "none"}, "notes_on_the_results": {"notes": ["The cut breaks 12.6 Rh–Sn (2.73 to 2.81 Å), 12.6 Sn–Sn (3.18 Å), 12.6 Tb–Rh (3.56 Å) and 12.6 Tb–Sn (3.50 to 3.57 Å) bonds per nm², for the two new faces together.", "Another cut of this face gives 1.04 J/m², as the mean of its two sides.", "Another cut of this face gives 1.07 J/m², as the mean of its two sides."]}, "run_times": {"this_property": ["The learned potential PET-OMat, first guess at the structure, which DFT may not use (20 atoms): 7 s on 4 vCPUs (Intel Xeon).", "The learned potential PET-OMat, screening and relaxations of candidate slabs, 3 runs (at most 112 atoms): from 43 s (1 face) to 3.6 min (14 faces) on 16 vCPUs, summing to 5.9 min.", "Our DFT code, r²SCAN relaxation in a fixed cell, 6 runs (cell with vacuum): from 39 s (20 atoms, 45 k-points, 6 steps) to 15 min (100 atoms, 10 k-points, 11 steps) on 16 vCPUs, summing to 26 min.", "Our DFT code, r²SCAN single point, 10 runs: from 43 s (20 atoms, 104 k-points, cell with vacuum) to 8.2 min (40 atoms, 65 k-points, cell with vacuum) on 16 vCPUs, summing to 39 min.", "Together these used 19 vCPU-hours.", "These runs were for 6 cuts of its faces together."]}}